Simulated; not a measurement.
{"formula": "Ni8BP2", "space_group": "C2/m", "property": "Bader charges", "method": {"name": "r²SCAN, with Bader's analysis of the density", "program": "our DFT code", "known_error": "In our tests on over 100 crystals, our DFT code's and VASP's mean charges of an element differed by 0.01 e in the median, and by about 0.3 e at most, in perchlorates, where our DFT code's match a calculation with all the electrons."}, "notes": ["Sites are numbered by element in the order of the structure's list, and are given only where an element's atoms differ by 0.05 e or more.", "A Bader charge is not an oxidation state: in a salt it's usually smaller, and in an alloy it also counts how the atoms share the space.", "Our own script averages the atoms' charges, and gives any maximum of the density on a bond between two like atoms of a non-metal or metalloid to those atoms.", "Electrons between the atoms, as in an electride, count as an atom's unless the density has a maximum there."], "structure": {"cell": {"a": 12.804, "b": 3.629, "c": 5.053, "beta": 108.95}, "sites": [["Ni", "4i", 0.0915, 0, 0.4297], ["Ni", "4i", 0.1595, 0, 0.9632], ["Ni", "4i", 0.2956, 0, 0.6962], ["Ni", "4i", 0.4753, 0, 0.2057], ["B", "2a", 0, 0, 0], ["P", "4i", 0.3241, 0, 0.3033]], "relaxed_in": "r²SCAN", "starting_structure": "a calculated one from the Alexandria database"}, "values": {"mean_charges_e": {"Ni": 0.12, "B": -0.25, "P": -0.35}, "charges_of_unlike_sites_e": {"Ni1": 0.1, "Ni2": 0.12, "Ni3": 0.16, "Ni4": 0.1}, "mean_basin_volumes_Å3": {"Ni": 9.9, "B": 7.8, "P": 11.9}}, "ground_state": {"method": "r²SCAN", "program": "our DFT code", "energy_above_hull_meV_per_atom": 63, "magnetic_order": "none"}, "run_times": {"this_property": ["Our DFT code, r²SCAN single point with Bader charges (11 atoms, 800 k-points): 22 s on 16 vCPUs (AMD EPYC)."]}}